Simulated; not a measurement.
{"formula": "CrMnFe2", "space_group": "Immm", "property": "optical response and colour of a metal", "method": {"name": "r²SCAN", "program": "dft", "known_error": "In our tests on 21 metals, its reflectance near 633 nm missed the measured one by 4 percentage points in the median, but by 19 to 28 in copper, TiN and AuAl₂, and in an earlier test by 38 in VN."}, "notes": ["The spectrum is that of independent particles, without local fields or spin–orbit coupling. The free electrons' damping isn't calculated, but taken as 0.1 eV. The transitions between bands are smeared by 0.1 eV, and their lifetimes, which would smooth peaks and dips, are left out.", "A reflectance is a flat surface's at normal incidence, and the colour is that of its mirror reflection in daylight. They and ε are means over polarisations. The film is free-standing and has that mean ε, and the sunlight is AM1.5G. The sphere is far smaller than the wavelength, and a value for a range is a mean over photon energy. The dip is the lowest clear local minimum from 390 to 750 nm, and its place is only rough.", "These are the figures of the magnetic order that is given, and can change much with that order. The plasma energy and colour can be far off if the moments are false.", "The lowest plasmon is taken as the first energy at which ε₁ rises through zero with an ε₂ under 2, or under 5 if that zero is sharp. The strongest peak of energy loss can lie far higher. Over 8 eV ε₁ often grazes zero, so the plasmon can be many eV wide, and another zero could have counted. Its energy hasn't been tested against measurement.", "The remaining notes are on the crystal's structure and ground state.", "r²SCAN puts the magnetic metals Cr, Fe and Co too low in energy beside many of their compounds, so one that has been made can seem unstable, most of all where that element is among its competing phases.", "r²SCAN can give a metal moments that are too large, or that the real one lacks, and can choose the wrong order."], "structure": {"cell": {"a": 2.968, "b": 3.965, "c": 8.439}, "sites": [["Cr", "2a", 0, 0, 0], ["Mn", "2c", 0.5, 0.5, 0], ["Fe", "4j", 0.5, 0, 0.2469]], "relaxed_in": "r²SCAN", "starting_structure": "a calculated one from the Alexandria database"}, "values": {"unscreened_plasma_energy_of_free_electrons_eV": 3.91, "least_unscreened_plasma_energy_over_polarisations_eV": 2.78, "polarisation_of_plasmon_and_onset": "along b", "lowest_plasmon_eV": 16.17, "interband_onset_eV": null, "reflectance_percent": {"450 nm": 52, "550 nm": 58, "633 nm": 59, "650 nm": 60}, "permittivity_at_633_nm": {"ε1": 3.9, "ε2": 31}, "dip_in_reflectance": {"wavelength_nm": 430, "reflectance_percent": 51}, "interband_ε2": {"0.5 eV": 22, "0.75 eV": 23, "1 eV": 28, "1.25 eV": 30, "1.5 eV": 30, "2 eV": 30, "3 eV": 22, "5 eV": 7.7}, "colour_CIELAB": {"L*": 81, "a*": -1, "b*": 5, "C*": 5}, "sunlight_absorbed_by_an_opaque_piece_percent": 43, "daylight_through_a_10_nm_film_percent": 16, "width_of_hyperbolic_range_eV": 0.0, "absorption_of_a_small_sphere_in_water_um2_per_um3": {"400 to 700 nm": 10, "700 to 1350 nm": 3.4}, "mean_interband_ε2_from_800_to_2500_nm": 27}, "ground_state": {"method": "r²SCAN", "program": "dft", "energy_above_hull_meV_per_atom": 52, "magnetic_order": "ferrimagnetic"}, "notes_on_the_results": {"notes": ["The free electrons' plasma energy is 3.91 eV (4.1 along a, 4.6 along b and 2.8 along c). The plasmon is given for light polarised along b, where the crystal conducts best. That polarisation's ε₁ first rises through zero at 0.75 eV, but with an ε₂ of 28 that is too damped to count as a plasmon. The lowest zero that is sharp, or has little loss, is the plasmon at 16.17 eV.", "Up to 8 eV, the mean ε₂ of the transitions between bands has local peaks of 34 at 1.8 eV, 23 at 3.2 eV and 4.5 at 7.6 eV. For light polarised along b, the ε₂ of the transitions between bands is already over 1 at 0.3 eV, the lowest energy that is looked at, so no onset is given. A clear window, in which it stays under 1 just above the plasmon, is looked for only where the plasmon lies under 5 eV.", "At 633 nm, by axis, ε is −1.4 + 26i along a, 4.1 + 36i along b and 9.0 + 33i along c. Depending on the polarisation, it reflects 59% along a, 61% along b and 58% along c, a contrast of 3 points.", "The absorption of a small sphere of it in water has no strong, clear peak between 0.5 and 5 eV, but rises to 62 μm² per μm³ by 5 eV. The sphere's plasmon needs ε₁ near −3.5 and a small ε₂.", "From 2.17 eV to 2.83 eV, ε₁ is negative for one polarisation and positive for another, and that is the widest of several such stretches. But to count as hyperbolic it has to be larger in size than ε₂ in both, and no such range is 0.05 eV wide. Within that stretch it comes nearest at 2.64 eV, where ε is 2.1 + 19i along a, −2.7 + 20i along b and 2.9 + 22i along c."]}, "run_times": {"this_property": ["r²SCAN single point with independent-particle optics (4 atoms, 4,320 k-points, 2,160-point k-mesh for the optics, 71 bands, k·p interpolation between the k-points, spin-polarised): 48 s on 16 vCPUs (AMD EPYC)."]}}